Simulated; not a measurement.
{"formula": "RbMgAuS2", "space_group": "Cmme", "property": "Mössbauer parameters", "of": {"nucleus": "197Au"}, "method": {"name": "r²SCAN+rVV10", "program": "dft", "known_error": "Those of linear gold(I) were 11 to 38% too small, and those of square-planar gold(III) up to 1.9 mm/s off, most of all where the measured one is near zero."}, "notes": ["Spin–orbit coupling is left out, which can move the gradients at and beside Au. In our tests it moved some heavy elements' by next to nothing, and Bi's in Bi₂Se₃ by over half.", "The line was fitted to shifts from −1.47 to +2.45 mm/s, so one outside that range may be further off.", "The remaining notes are on the crystal's structure and ground state.", "The gap in r²SCAN+rVV10 is typically 20 to 30% too narrow, by our tests.", "With spin–orbit coupling a gap in r²SCAN+rVV10 is usually too narrow, so it needn't be nearer the real one than the gap without."], "structure": {"cell": {"a": 6.29, "b": 13.728, "c": 5.797}, "sites": [["Rb", "4g", 0, 0.25, 0.2798], ["Mg", "4a", 0.25, 0, 0], ["Au", "4d", 0, 0, 0.5], ["S", "8m", 0, 0.1116, 0.8014]], "relaxed_in": "r²SCAN+rVV10", "starting_structure": "a calculated one, made by putting other elements into a structure from the Materials Project or the Crystallography Open Database and relaxing it with the learned potential PET-OMat"}, "values": {"sites": {"Au": {"isomer_shift_mm_per_s": null, "quadrupole_splitting_mm_per_s": -5.9, "Vzz_1e21_V_per_m2": -53.2, "asymmetry": 0.52, "Vzz_axis": "towards a neighbouring S"}}}, "ground_state": {"method": "r²SCAN+rVV10", "program": "dft", "energy_above_hull_meV_per_atom": 15, "magnetic_order": "none"}, "notes_on_the_results": {"notes": ["The parameters are for atoms at rest. Velocities are for the γ ray of 77.3 keV. The splitting has the sign of eQVzz, for the ground level's tabulated quadrupole moment Q of +547 mb (Stone, IAEA, INDC(NDS)-0833, 2021).", "At Au the isomer shift comes out as +2.54 mm/s.", "By Löwdin's projections in the DFT code, Au's d orbitals hold 9.71 electrons, and dxy + dx²−y² − (dxz + dyz)/2 − dz² is +0.23, with z along the axis of Vzz. These counts move charge from anions to cations, so they compare only between sites with like neighbours, and to about 0.03 electron. A positive imbalance makes Vzz more positive, but uneven p orbitals, which aren't counted, often outweigh it.", "The isomer shift is against a source in Pt, from the density at the nucleus by a straight line that is fitted to the measured shifts of 12 sites. It misses those by nearly a fifth of their range, so the shift isn't given as a value."]}, "run_times": {"this_property": ["r²SCAN+rVV10 single point with electric field gradients (10 atoms, 160 k-points): 25 s on 4 vCPUs (Intel Xeon).", "r²SCAN+rVV10 single point (10 atoms, 160 k-points): 41 s on 4 vCPUs (Intel Xeon).", "Together these used 4.4 vCPU-minutes."]}}